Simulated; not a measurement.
{"formula": "Ca4PtAu2", "space_group": "R-3m", "property": "relaxed structure and formation energy", "method": {"name": "r²SCAN", "program": "dft", "known_error": "On alloys and other crystals with few anions or none in our tests, it missed measured formation enthalpies by 0.05 eV per atom and volumes by 1.5% on average. Its competing phases and elements may have used any of our builds. Put on one zero, their energies agreed within 0.13 meV per atom in nine of ten, but about one magnetic run in fifty ended in another state."}, "notes": ["A learned potential took the relaxation's first steps, and DFT finished it. No distortion of lower symmetry was looked for, except any that an order of spins or orbitals brings, so the crystal may be unstable against one.", "The values with spin–orbit coupling rest on a further run, with no atom moved. All the others leave it out.", "The hull is built from a list of measured and predicted phases of these elements, in the same method. Most of those were relaxed by a learned potential and then loosely by DFT, which in a few left the potential's cell as it was.", "In our tests the cohesive energies of 22 transition metals missed by 0.4 eV per atom on average, and a compound carries its elements' errors in proportion.", "The states at the Fermi level are averaged over about 0.1 eV.", "A label such as Ca1 counts that element's sites, in the structure's order.", "The formation energy is relative to fcc Ca, fcc Pt and fcc Au.", "Our list of phases has no other structure of this formula, so none was compared."], "values": {"formation_energy_eV_per_atom": -0.779, "energy_above_hull_meV_per_atom": 65, "cohesive_energy_eV_per_atom": 3.76, "band_gap_eV": 0.0, "states_at_fermi_level_per_eV_per_atom": 0.57, "unenhanced_sommerfeld_coefficient_mJ_per_K2_per_mol_of_atoms": 1.35, "density_g_per_cm3": 6.89, "volume_Å3_per_atom": 25.78, "magnetic_order": "none", "formation_energy_with_spin_orbit_eV_per_atom": -0.773, "band_gap_with_spin_orbit_eV": 0.0, "states_at_fermi_level_with_spin_orbit_per_eV_per_atom": 0.57, "dimensions_of_bonding": 3, "is_polar": false, "nearest_neighbours_Å": {"Ca–Au": 3.03, "Ca–Pt": 3.04}, "neighbours": {"Ca1": "4 Au (3 at 3.03 and 1 at 3.13 Å), 1 Pt at 3.06 Å and 6 Ca (3 at 3.57 and 3 at 3.64 Å)", "Ca2": "3 Pt at 3.04 Å, 4 Au (1 at 3.10 and 3 at 3.12 Å) and 6 Ca (3 at 3.47 and 3 at 3.57 Å)", "Pt": "8 Ca (6 at 3.04 and 2 at 3.06 Å) and 6 Au at 3.60 Å", "Au": "8 Ca at 3.03 to 3.13 Å and 3 Pt at 3.60 Å"}, "lowest_mixture_of_other_formulas": [{"formula": "Ca5Pt2Au", "space_group": "I4/mcm", "share_of_atoms": 0.571, "formation_energy_eV_per_atom": -0.838, "structure_is_from": "Alexandria"}, {"formula": "CaAu", "space_group": "P2_1/m", "share_of_atoms": 0.429, "formation_energy_eV_per_atom": -0.853, "structure_is_by_analogy": true}], "energy_above_that_mixture_meV_per_atom": 65}, "structure": {"cell": {"a": 5.004, "c": 24.967}, "sites": [["Ca", "6c", 0, 0, 0.1224], ["Ca", "6c", 0, 0, 0.3717], ["Pt", "3a", 0, 0, 0], ["Au", "6c", 0, 0, 0.2476]], "relaxed_in": "r²SCAN", "before_relaxation": {"source": "a calculated one from the Alexandria database", "space_group": "R-3m", "cell": {"a": 5.067, "c": 24.989}, "sites": [["Ca", "6c", 0, 0, 0.122], ["Ca", "6c", 0, 0, 0.3716], ["Pt", "3a", 0, 0, 0], ["Au", "6c", 0, 0, 0.2472]]}}, "notes_on_the_results": {"notes": ["No lower state came from starting with parallel or opposed spins."]}, "run_times": {"relaxation_and_ground_state": ["The learned potential PET-MAD, first guess at the structure, which DFT may not use (7 atoms): 9 s on 4 vCPUs (Intel Xeon).", "r²SCAN single point, 11 runs: from 14 s (7 atoms, 64 k-points, spin-polarised) to 62 s (14 atoms, 98 k-points, spin-polarised, light settings) on 4 vCPUs (Intel Xeon), summing to 5.0 min.", "r²SCAN relaxation (7 atoms, 256 k-points, 5 steps): 26 s on 4 vCPUs (Intel Xeon).", "r²SCAN single point with band energies (7 atoms, 256 k-points, bands at 150 k-points): 28 s on 4 vCPUs (Intel Xeon).", "r²SCAN single point with density of states (7 atoms, 108 k-points, 864-point k-mesh for the density of states): 26 s on 4 vCPUs (Intel Xeon).", "r²SCAN+SOC single point with density of states (7 atoms, 108 k-points, 864-point k-mesh for the density of states): 22 s on 16 vCPUs (Intel Xeon).", "Together these used 32 vCPU-minutes."]}}